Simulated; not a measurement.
{"material": "amorphous In₄₁Sn₃₀Mg₁₇Ge₁₂ oxide", "family": "amorphous oxide semiconductors", "design": {"base": "In", "second": "Mg", "second_percent": 17, "third": "Sn", "third_percent": 30, "fourth": "Ge", "fourth_percent": 12}, "nominal_atomic_percent": {"Ge": 4.57, "In": 15.62, "Mg": 6.48, "O": 61.9, "Sn": 11.43}, "method": "One cell of this glass, which learned potentials quenched from the melt and DFT then relaxed. One cell's values scatter about the glass's. Springs kept the hot anions from pairing. So fast a quench leaves more disorder than a real glass has, and the composition may really crystallise or unmix. VASP then calculated the cells in r²SCAN+rVV10 at one k-point, without spin. A cell counts as relaxed if no force is over 0.15 eV/Å. A learned potential proposes how the ions follow a strain or a field, and directions in which it slides are pinned. That can leave one cell's modulus a fifth too high. The moduli are Voigt's averages, an upper bound. Neighbours are counted within 1.32 times the cation's usual distance to its three nearest anions, and their means are over the cations. The mean bond length averages each kind of bond's median. The formation energy is from the elements' crystals and molecules, whose runs had their own cutoff and k-meshes, with no correction. The electrons' responses are plain r²SCAN's. The spectrum is of independent electrons on a finer mesh, with the empty bands raised by HSE06's shift. Tauc's line is fitted where α is 30,000 to 200,000 per cm, and no gap is given where it ends well below the cells' lowest transitions. The index is at 633 nm, from ε∞ in a finite field, with that spectrum's dispersion.", "check_against_measurements": {"summary": "Against measurements on dense films and bulk glasses of oxides and oxynitrides, this method's mean error, and its root-mean-square error in a change, were: density 1% low and 5% (45 cases); Young's modulus 18% low and 21% (29 cases); index 1% high and 3% (34 cases); dielectric constant κ 3% low and 37% (76 cases); Tauc gap 13% low and 23% (31 cases, and 1 with no value). Over amorphous materials of all sorts, they were 1% high and 2% for 50 bond lengths, and 1% high and 13% for 53 coordination numbers. No formation energy or thermal conductivity was compared.", "properties": {"density": {"bar": "met", "least_change_taken_as_resolved": "12%"}, "Young's modulus": {"bar": "missed, with an error in a change of 21% (23% among films), against a bar of 11% and 64% for predicting no change", "least_change_taken_as_resolved": "26%"}, "refractive index": {"bar": "missed, with an error in a change of 4.1% among films, against a bar of 3.5% and 19% for predicting no change", "least_change_taken_as_resolved": "7%"}, "dielectric constant κ": {"bar": "missed, with an error in a change of 37% (45% among films), against a bar of 15% and 90% for predicting no change", "least_change_taken_as_resolved": "57%"}, "mean bond length": {"bar": "missed, with an error in a change of 2.7% among films, against a bar of 2% and 22% for predicting no change", "least_change_taken_as_resolved": "4%"}, "mean coordination number": {"bar": "missed, with an error in a change of 13% (15% among films), against a bar of 10% and 69% for predicting no change", "least_change_taken_as_resolved": "17%"}}}, "atoms_in_the_cell": {"Ge": 4, "In": 16, "Mg": 7, "O": 63, "Sn": 12}, "density_g_per_cm3": 6.125, "youngs_modulus_gpa": 116.581, "mean_coordination": 5.59, "mean_bond_length_angstrom": 2.082, "formation_energy_ev_per_atom": -1.947, "bulk_modulus_gpa": 114.152, "shear_modulus_gpa": 43.834, "failures": [], "structure_from_the_learned_potential": {"cubic_cell_side_angstrom": 10.856, "positions_angstrom": {"Ge": [[10.702, 10.765, 0.34], [8.389, 7.575, 7.072], [6.371, 1.602, 0.278], [2.85, 10.839, 1.264]], "In": [[6.349, 1.531, 3.762], [0.914, 7.951, 2.171], [3.726, 8.452, 9.909], [8.857, 0.039, 6.921], [6.125, 7.213, 4.303], [4.078, 3.193, 1.609], [7.144, 4.381, 6.269], [9.752, 2.594, 4.459], [3.586, 6.806, 6.87], [0.87, 3.61, 2.507], [2.076, 3.518, 7.128], [9.388, 5.695, 4.203], [4.41, 4.331, 4.549], [7.463, 4.388, 2.156], [6.09, 9.558, 1.291], [3.803, 9.575, 4.362]], "Mg": [[2.069, 5.712, 10.284], [7.743, 4.075, 9.724], [1.473, 6.002, 4.734], [8.26, 7.546, 1.639], [2.152, 1.291, 4.244], [8.298, 10.122, 9.802], [10.007, 5.633, 8.059]], "O": [[7.604, 9.069, 2.809], [1.331, 9.974, 0.931], [6.15, 5.136, 9.309], [7.689, 6.342, 3.128], [4.357, 3.083, 7.79], [8.229, 6.642, 8.597], [4.995, 5.756, 3.119], [1.823, 7.496, 5.961], [8.139, 3.906, 4.392], [3.854, 4.982, 0.541], [4.876, 8.446, 2.91], [0.255, 4.444, 4.345], [0.093, 1.6, 0.026], [0.329, 9.943, 7.309], [8.621, 5.952, 6.195], [4.111, 9.946, 0.489], [9.403, 9.698, 5.279], [0.98, 1.851, 8.084], [2.032, 10.23, 5.386], [2.385, 6.835, 3.124], [8.347, 1.087, 3.795], [9.712, 4.22, 9.629], [10.754, 7.219, 4.193], [7.513, 2.903, 0.451], [0.091, 4.181, 7.219], [10.124, 7.195, 1.272], [5.222, 7.468, 0.388], [2.942, 3.235, 3.362], [0.331, 6.518, 9.503], [8.008, 9.204, 7.983], [10.204, 7.618, 7.148], [3.009, 0.047, 2.965], [7.955, 3.417, 7.859], [2.365, 3.784, 9.406], [2.658, 1.722, 0.924], [4.244, 10.617, 7.463], [2.799, 1.725, 6.149], [7.922, 5.762, 0.381], [9.083, 0.943, 8.819], [9.577, 4.362, 2.076], [6.622, 0.126, 10.298], [0.446, 1.776, 3.373], [2.382, 8.634, 8.368], [7.16, 8.176, 5.92], [6.694, 0.395, 6.84], [1.071, 4.746, 0.831], [4.646, 8.349, 5.832], [3.482, 6.041, 8.805], [4.968, 0.407, 4.811], [0.252, 9.595, 3.348], [5.555, 5.697, 5.815], [7.565, 8.536, 0.041], [5.459, 8.142, 8.635], [2.854, 4.99, 5.843], [10.273, 9.554, 9.963], [2.469, 7.44, 0.502], [2.458, 0.203, 9.413], [9.271, 10.642, 1.288], [5.759, 2.881, 5.43], [4.937, 2.569, 10.591], [5.789, 3.317, 2.784], [5.872, 0.806, 1.822], [9.813, 1.738, 6.274]], "Sn": [[0.428, 8.386, 8.708], [4.903, 1.488, 6.613], [4.406, 4.269, 9.419], [3.917, 6.753, 1.806], [9.175, 10.208, 3.286], [9.857, 2.653, 8.083], [1.79, 1.966, 9.941], [10.068, 5.399, 0.373], [5.943, 9.399, 7.125], [2.165, 10.848, 7.409], [6.73, 6.988, 9.908], [0.413, 8.837, 5.392]]}}, "structure_relaxed_by_dft": {"cubic_cell_side_angstrom": 10.864, "positions_angstrom": {"Ge": [[10.702, 10.779, 0.349], [8.397, 7.585, 7.064], [6.37, 1.598, 0.268], [2.857, 10.851, 1.254]], "In": [[6.354, 1.531, 3.772], [0.928, 7.97, 2.161], [3.731, 8.445, 9.911], [8.871, 0.035, 6.931], [6.147, 7.229, 4.296], [4.081, 3.199, 1.609], [7.141, 4.394, 6.278], [9.758, 2.595, 4.464], [3.618, 6.793, 6.858], [0.879, 3.577, 2.496], [2.062, 3.52, 7.117], [9.407, 5.692, 4.205], [4.416, 4.332, 4.546], [7.471, 4.387, 2.166], [6.096, 9.566, 1.296], [3.796, 9.571, 4.362]], "Mg": [[2.07, 5.718, 10.295], [7.745, 4.094, 9.74], [1.481, 6.002, 4.733], [8.277, 7.552, 1.638], [2.15, 1.274, 4.252], [8.3, 10.124, 9.805], [10.018, 5.645, 8.074]], "O": [[7.607, 9.063, 2.824], [1.332, 9.983, 0.923], [6.15, 5.148, 9.303], [7.704, 6.345, 3.126], [4.374, 3.104, 7.784], [8.228, 6.645, 8.593], [5.01, 5.761, 3.12], [1.848, 7.502, 5.966], [8.14, 3.906, 4.398], [3.852, 4.989, 0.543], [4.88, 8.452, 2.901], [0.269, 4.434, 4.336], [0.09, 1.619, 0.063], [0.323, 9.96, 7.324], [8.614, 5.968, 6.181], [4.118, 9.946, 0.481], [9.42, 9.7, 5.286], [0.964, 1.862, 8.104], [2.03, 10.238, 5.398], [2.399, 6.85, 3.129], [8.354, 1.081, 3.807], [9.722, 4.225, 9.635], [10.776, 7.215, 4.211], [7.51, 2.909, 0.455], [0.084, 4.195, 7.215], [10.142, 7.184, 1.287], [5.23, 7.465, 0.381], [2.943, 3.222, 3.369], [0.331, 6.533, 9.523], [8.02, 9.209, 7.988], [10.217, 7.619, 7.159], [3.005, 0.033, 2.962], [7.964, 3.444, 7.872], [2.368, 3.802, 9.4], [2.651, 1.735, 0.931], [4.25, 10.629, 7.484], [2.799, 1.722, 6.163], [7.929, 5.759, 0.375], [9.098, 0.94, 8.835], [9.588, 4.345, 2.074], [6.625, 0.119, 10.293], [0.441, 1.757, 3.38], [2.372, 8.677, 8.39], [7.167, 8.203, 5.911], [6.704, 0.404, 6.849], [1.073, 4.719, 0.817], [4.653, 8.364, 5.838], [3.487, 6.066, 8.811], [4.965, 0.401, 4.819], [0.252, 9.594, 3.347], [5.553, 5.716, 5.82], [7.578, 8.543, 0.044], [5.471, 8.153, 8.636], [2.857, 4.99, 5.841], [10.27, 9.56, 9.983], [2.468, 7.447, 0.502], [2.468, 0.237, 9.431], [9.271, 10.644, 1.304], [5.76, 2.885, 5.437], [4.934, 2.572, 10.59], [5.791, 3.318, 2.788], [5.88, 0.805, 1.824], [9.805, 1.747, 6.283]], "Sn": [[0.42, 8.4, 8.723], [4.903, 1.493, 6.621], [4.405, 4.279, 9.424], [3.929, 6.763, 1.807], [9.18, 10.208, 3.3], [9.857, 2.66, 8.093], [1.772, 1.993, 9.956], [10.08, 5.396, 0.377], [5.945, 9.413, 7.127], [2.171, 10.841, 7.432], [6.739, 6.998, 9.913], [0.423, 8.837, 5.399]]}}, "run_times": ["melt and quench on the learned potential PET-MAD-S 1.6 (with VASP's single points, to correct its pressure), 6 runs (100 to 103 atoms): 2,204 to 6,820 s each on 16 vCPUs (AMD EPYC, Intel Xeon).", "r²SCAN+rVV10 relaxation in VASP, 6 runs (100 to 103 atoms): 751 to 5,357 s each on 16 vCPUs (AMD EPYC).", "r²SCAN response to a field in VASP, 4 runs (100 to 103 atoms): 2,058 to 3,199 s each on 16 vCPUs (AMD EPYC).", "r²SCAN+rVV10 force constants in VASP, 4 runs (100 to 103 atoms): 1,298 to 2,197 s each on 16 vCPUs (AMD EPYC).", "r²SCAN+rVV10 elastic constants in VASP, 6 runs (100 to 103 atoms): 2,348 to 3,322 s each on 16 vCPUs (AMD EPYC).", "HSE06 levels in VASP, 4 runs (100 to 103 atoms): 347 to 845 s each on 16 vCPUs (AMD EPYC).", "r²SCAN optical spectrum in VASP, 4 runs (100 to 103 atoms): 1,344 to 2,240 s each on 16 vCPUs (AMD EPYC)."]}